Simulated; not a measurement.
{"formula": "Rb2WI2Br4", "space_group": "I4/mmm", "property": "refractive index and optical absorption", "method": {"name": "r²SCAN+U+rVV10 by independent particles, moved to HSE06's gap, without excitons, local fields, phonons or spin–orbit coupling", "program": "dft", "known_error": "We have no test on magnets, and in our tests on 54 other crystals with direct gaps over 1.2 eV, it missed the refractive index measured below the gap by 3% on average."}, "notes": ["In a magnet one shift for all transitions is crude, and those within an ion's own shell, which colour many such crystals, are missing. If p, d or f levels of W and I form a band edge, spin–orbit coupling mixes them, which can brighten a weak or forbidden transition, though not one that parity forbids, and can shrink the spread between polarisations.", "Spin–orbit coupling, which is left out, may change the gap and this spectrum.", "The onsets share the error of HSE06's gap. In our one test on a magnet of a 4d or 5d metal HSE06's gap was about 2 eV wider than the measured one, and in 44 magnetic insulators of 3d metals it missed by 0.7 eV on average.", "The remaining notes are on the crystal's structure and ground state.", "The magnetic orders were compared without spin–orbit coupling, which is strong on W, and can change which is lowest.", "r²SCAN+U+rVV10 can choose the wrong magnetic order, or give one to a crystal that really has none."], "caution": "The crystal's structure or ground state is in some doubt; see the notes after the results.", "structure": {"cell": {"a": 7.48, "c": 11.292}, "sites": [["Rb", "4d", 0, 0.5, 0.25], ["W", "2a", 0, 0, 0], ["I", "4e", 0, 0, 0.2478], ["Br", "8h", 0.2402, 0.2402, 0]], "relaxed_in": "r²SCAN+U+rVV10 (U = 3 eV on W)", "starting_structure": "a calculated one, made by putting other elements into a structure from the Materials Project or the Crystallography Open Database and relaxing it with the learned potential PET-OMat"}, "values": {"refractive_index_at_long_wavelengths": 2.09, "electronic_permittivity": 4.37, "refractive_index_at_589_nm": 2.33, "refractive_index_at_589_nm_by_polarisation": {"across c": 2.38, "along c": 2.23}, "birefringence_at_long_wavelengths": 0.001, "birefringence_at_589_nm": 0.155, "abbe_number": null, "onset_of_direct_absorption_at_1_per_μm_eV": 2.19, "onset_above_band_gap_eV": 1.01, "onset_of_direct_absorption_at_10_per_μm_eV": 2.37, "direct_absorption_at_589_nm_per_μm": 0.59, "efficiency_of_an_ideal_solar_cell_0.5_μm_thick_by_direct_absorption_percent": 12.2}, "ground_state": {"method": "r²SCAN+U+rVV10", "program": "dft", "energy_above_hull_meV_per_atom": 7, "magnetic_order": "antiferromagnetic"}, "notes_on_the_results": {"notes": ["Every transition is moved down by 0.16 eV, which makes the least direct gap 1.18 eV, as in HSE06. That is also its band gap.", "The transition across r²SCAN+U+rVV10's least direct gap is forbidden or nearly so: its Kane energy 2|p|²/m is under 0.01 eV. The first transition at that point whose mean Kane energy is 1 eV or more lies 1.10 eV higher.", "Direct absorption that is under 1 per μm, but can still matter in a thick piece, begins at the least direct gap of 1.18 eV.", "Some polarisation reaches 1 per μm at 1.94 eV, and at 3.25 eV all of them do, a spread of 1.31 eV. By axis, it is first reached at 1.94 eV across c and 3.25 eV along c. In between, the strongest absorption falls back to 0.85 per μm, at 2.10 eV.", "Up to 8 eV, the mean ε₂, smoothed by 0.1 eV, has peaks of 1.8 at 2.4 eV, 3.4 at 3.5 eV and 3.1 at 6.0 eV.", "Light of 589 nm lies above the direct gap, so the index there is the real part of a complex one, which we haven't tested and which can change fast with the wavelength. The mean index doesn't rise from 656 nm to 486, where it is 2.26 and 2.06, so it has no Abbe number.", "Sunlight (AM1.5G) offers 41.0 mA/cm² above the band gap of 1.18 eV, of which a film 500 nm thick on a mirror, with no reflection at its front, absorbs 15.4. With only the radiative loss of a perfect absorber with that gap, a film's efficiency would be 12.2%.", "The remaining notes are on the crystal's structure and ground state.", "The crystal's relaxation began in space group Fmmm with 9 atoms in the primitive cell, and ended within 0.03 Å of the higher symmetry of space group I4/mmm.", "The gap in r²SCAN+U+rVV10 may be too narrow, but a U on Mo or W can also open a gap in a crystal that is really a metal."]}, "run_times": {"this_property": ["HSE06 single point with band energies (18 atoms, 18 k-points, bands at 5 k-points, spin-polarised): 84 s on 16 vCPUs (Intel Xeon).", "HSE06 single point with band energies (18 atoms, 18 k-points, bands at 5 k-points, spin-polarised): 23 s on 32 vCPUs (AMD EPYC).", "PBEsol+U single point, 2 runs (18 atoms, 4 k-points, spin-polarised): 10 to 12 s each on 4 vCPUs (Intel Xeon).", "PBEsol+U search for the lowest filling of the orbitals (18 atoms, 4 k-points, spin-polarised, light settings): 76 s on 4 vCPUs (Intel Xeon).", "r²SCAN+U+rVV10 single point with independent-particle optics (18 atoms, 64 k-points, 212 bands, k·p interpolation between the k-points, spin-polarised): 42 s on 16 vCPUs (AMD EPYC).", "r²SCAN+U+rVV10 single point with independent-particle optics (18 atoms, 64 k-points, 1 k-point for the optics, 41 empty bands, spin-polarised): 51 s on 16 vCPUs (Intel Xeon).", "Together these used 66 vCPU-minutes."]}}